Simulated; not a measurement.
{"formula": "CuAu3Ge", "space_group": "P2_1/m", "property": "optical response and colour of a metal", "method": {"name": "r²SCAN", "program": "dft", "known_error": "In our tests on 21 metals, its reflectance near 633 nm missed the measured one by 4 percentage points in the median, but by 19 to 28 in copper, TiN and AuAl₂, and in an earlier test by 38 in VN."}, "notes": ["The spectrum is that of independent particles, without local fields or spin–orbit coupling. The free electrons' damping isn't calculated, but taken as 0.1 eV. The transitions between bands are smeared by 0.1 eV, and their lifetimes, which would smooth peaks and dips, are left out.", "A reflectance is a flat surface's at normal incidence, and the colour is that of its mirror reflection in daylight. They and ε are means over polarisations. The film is free-standing and has that mean ε, and the sunlight is AM1.5G. The sphere is far smaller than the wavelength, and a value for a range is a mean over photon energy.", "r²SCAN puts the filled d bands of Cu and Au too high, so any transitions from them begin too low, in a true metal by some tenths of an eV.", "The lowest plasmon is taken as the first energy at which ε₁ rises through zero with an ε₂ under 2, or under 5 if that zero is sharp. The strongest peak of energy loss can lie far higher. Over 8 eV ε₁ often grazes zero, so the plasmon can be many eV wide, and another zero could have counted. Its energy hasn't been tested against measurement."], "values": {"unscreened_plasma_energy_of_free_electrons_eV": 5.74, "least_unscreened_plasma_energy_over_polarisations_eV": 4.22, "polarisation_of_plasmon_and_onset": "in the direction in which the crystal conducts best", "lowest_plasmon_eV": 12.7, "interband_onset_eV": null, "reflectance_percent": {"450 nm": 62, "550 nm": 65, "633 nm": 68, "650 nm": 68}, "permittivity_at_633_nm": {"ε1": -12, "ε2": 25}, "interband_ε2": {"0.5 eV": 52, "0.75 eV": 50, "1 eV": 48, "1.25 eV": 44, "1.5 eV": 34, "2 eV": 24, "3 eV": 13, "5 eV": 5.8}, "plasmonic_quality_−ε1/ε2_at_633_nm": 0.49, "colour_CIELAB": {"L*": 85, "a*": 1, "b*": 3, "C*": 3}, "sunlight_absorbed_by_an_opaque_piece_percent": 31, "daylight_through_a_10_nm_film_percent": 20, "width_of_hyperbolic_range_eV": 0.0, "absorption_of_a_small_sphere_in_water_um2_per_um3": {"400 to 700 nm": 14, "700 to 1350 nm": 3.5}, "mean_interband_ε2_from_800_to_2500_nm": 46}, "structure": {"cell": {"a": 5.07, "b": 4.478, "c": 7.686, "beta": 108.77}, "sites": [["Cu", "2e", 0.1834, 0.25, 0.2864], ["Au", "2e", 0.0223, 0.25, 0.8979], ["Au", "2e", 0.6023, 0.25, 0.1222], ["Au", "2e", 0.821, 0.25, 0.5072], ["Ge", "2e", 0.4595, 0.25, 0.6945]], "relaxed_in": "r²SCAN", "starting_structure": "a calculated one from the Alexandria database"}, "ground_state": {"method": "r²SCAN", "program": "dft", "energy_above_hull_meV_per_atom": 102, "magnetic_order": "none"}, "notes_on_the_results": {"notes": ["The free electrons' plasma energy is 5.74 eV (6.9 along b, 5.7 along a and 4.2 perpendicular to the ab plane). The plasmon is given for light polarised in the direction in which the crystal conducts best. With the transitions between bands, the lowest plasmon lies at 12.70 eV, where that polarisation's ε₁ rises through zero and ε₂, with the free electrons' part, is 1.8.", "For light polarised in the direction in which the crystal conducts best, the ε₂ of the transitions between bands is already over 1 at 0.3 eV, the lowest energy that is looked at, so no onset is given. A clear window, in which it stays under 1 just above the plasmon, is looked for only where the plasmon lies under 5 eV.", "At 633 nm, depending on the polarisation, the reflectance runs from 65 to 70%, a contrast of 6 points by the unrounded values.", "The absorption of a small sphere of it in water has no strong, clear peak between 0.5 and 5 eV, but rises to 87 μm² per μm³ by 5 eV. The sphere's plasmon needs ε₁ near −3.5 and a small ε₂.", "From 0.71 eV to 1.21 eV, ε₁ is negative for one polarisation and positive for another. But to count as hyperbolic it has to be larger in size than ε₂ in both, and no such range is 0.05 eV wide. Within that stretch it comes nearest at 0.85 eV, where ε is −42 + 47i along b and 7.3 + 56i nearly perpendicular to the ab plane.", "The remaining notes are on the crystal's structure and ground state.", "The crystal's relaxation began in space group P-1 with 10 atoms in the primitive cell, and ended within 0.03 Å of the higher symmetry of space group P2_1/m."]}, "run_times": {"this_property": ["r²SCAN single point with independent-particle optics (10 atoms, 400 k-points, 200-point k-mesh for the optics, 142 bands, k·p interpolation between the k-points): 90 s on 16 vCPUs (AMD EPYC)."]}}